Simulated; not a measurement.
{"formula": "ZrTi4Zn", "space_group": "P4/mmm", "property": "orbital make-up of the electronic states", "method": {"name": "r²SCAN, with Löwdin's projections of the states", "program": "our DFT code", "known_error": "In our tests on 61 crystals, our DFT code and VASP agreed within 0.05 eV on a centre and 1 point on a share nine times in ten, but another choice of orbitals often changes a share by 10 to 60% of itself, and typically moves a centre by 0.1 eV, or by 0.3 for an early metal's d and 0.7 for a metal's p."}, "notes": ["Our DFT code projects the states on free atoms' orbitals, made orthogonal by Löwdin's method, and our own script averages over energy, so counts and shares are approximate.", "A shell's centre is the mean energy of the middle 80% of its filled states, over all its element's atoms, and its marks are the means around their 10% and 90% points. Its count includes its share of the bonds, so a formally empty shell has one too.", "In our tests against measurement (in arXiv:1505.05245 and arXiv:2007.11150), r²SCAN put the d states of Zn and Cd 1.6 to 3.2 eV too high.", "Energies are from the Fermi level, and states are counted down to −17 eV. A shell may have gaps between its marks, so its centre is a mean and needn't be a level. Weight in a distant band can pull a mark far out, and the centre too.", "Densities of states are of both spins, and are converged to about 5%, except beside narrow peaks and in dips. Those at the Fermi level are averaged over about 0.1 eV, so beside a steep edge they take in its tail.", "The rest of the states lies in shells that aren't named, such as most elements' outer s, or in no orbital, as between the atoms. Most metals' empty p shells aren't projected on, so their neighbours' counts and shares take in part of that weight."], "structure": {"cell": {"a": 2.987, "c": 11.901}, "sites": [["Zr", "1a", 0, 0, 0], ["Ti", "2g", 0, 0, 0.3515], ["Ti", "2h", 0.5, 0.5, 0.193], ["Zn", "1d", 0.5, 0.5, 0.5]], "relaxed_in": "r²SCAN", "starting_structure": "a calculated one from the Alexandria database"}, "values": {"filled_shells": {"Zr 4d": {"electrons_per_atom": 3.3, "centre_eV": -1.39, "lower_mark_eV": -2.8, "upper_mark_eV": -0.2}, "Ti 3d": {"electrons_per_atom": 2.9, "centre_eV": -1.28, "lower_mark_eV": -2.8, "upper_mark_eV": -0.3}, "Zn 3d": {"electrons_per_atom": 9.9, "centre_eV": -7.31, "lower_mark_eV": -7.5, "upper_mark_eV": -7.1}}, "states_at_the_fermi_level_per_eV_per_atom": 1.09, "mean_states_per_eV_per_atom_in_ranges_from_the_fermi_level": {"−1.5 to 0 eV": 1.21, "−0.3 to 0 eV": 1.05, "0 to 0.3 eV": 1.2, "0 to 1.5 eV": 1.51}, "shares_at_the_fermi_level_percent": {"Ti 3d": 62, "Zr 4d": 20, "the rest": 17}, "states_at_the_fermi_level_per_eV_per_atom_of_its_element": {"Zr 4d": 1.34, "Ti 3d": 1.03, "Zn 3d": 0.017}}, "ground_state": {"method": "r²SCAN", "program": "our DFT code", "energy_above_hull_meV_per_atom": 68, "magnetic_order": "none"}, "notes_on_the_results": {"notes": ["Within 1.5 eV of the Fermi level the density of states, per eV and atom and averaged over about 0.1 eV, is highest (2.57) at +1.15 eV. It stays above half of that from +0.73 to +1.48 eV. Within 1.5 eV of the Fermi level it is lowest (0.91) at −0.55 eV."]}, "run_times": {"this_property": ["Our DFT code, r²SCAN single point with density of states (6 atoms, 432 k-points, 2,904-point k-mesh for the density of states): 32 s on 4 vCPUs (AMD EPYC)."]}}